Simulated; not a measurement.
{"formula": "NbWMo14", "space_group": "P4/mmm", "property": "plasma frequency and Fermi velocity", "method": {"name": "r²SCAN", "program": "The DFT code and BoltzTraP2 26.3.1", "known_error": "In our tests on 28 metals, its plasma frequencies missed the measured ones by 13% in the median and were mostly too high, most of all in the magnets Fe and FeSn, at 1.7 and 2.6 times the measured."}, "notes": ["The sums over the Fermi surface are at 300 K, without spin–orbit coupling. The plasma frequency is Drude's, unscreened. All electrons are taken to have one mean free path λ, which isn't calculated. Correlations that make electrons heavier are left out."], "caution": "Some of these results are doubtful; see the notes after them.", "values": {"plasma_frequency_eV": 6.81, "rms_fermi_velocity_1e5_m_per_s": 7.39, "resistivity_times_mean_free_path_1e-16_ohm_m2": 8.69, "lowest_plasma_frequency_eV": 6.79, "highest_plasma_frequency_eV": 6.83, "resistivity_times_mean_free_path_along_best_axis_1e-16_ohm_m2": 8.67, "resistivity_times_mean_free_path_along_worst_axis_1e-16_ohm_m2": 8.74}, "structure": {"cell": {"a": 6.32, "c": 6.32}, "sites": [["Nb", "1a", 0, 0, 0], ["W", "1c", 0.5, 0.5, 0], ["Mo", "1b", 0, 0, 0.5], ["Mo", "1d", 0.5, 0.5, 0.5], ["Mo", "2e", 0, 0.5, 0.5], ["Mo", "2f", 0, 0.5, 0], ["Mo", "8r", 0.251, 0.251, 0.2514]], "relaxed_in": "r²SCAN", "starting_structure": "a calculated one from the Alexandria database"}, "ground_state": {"method": "r²SCAN", "program": "dft", "energy_above_hull_meV_per_atom": 1, "magnetic_order": "none"}, "notes_on_the_results": {"notes": ["The plasma frequency is 6.83 eV in the ab plane and 6.79 along c, with a root mean square of 6.81. On their own k-mesh, these sums have 0.51 states per eV and atom at the Fermi level.", "The resistivity times λ is 8.67 × 10⁻¹⁶ Ω m² in the ab plane and 8.74 along c, with a harmonic mean of 8.69.", "A check of the slopes at some points suggests that the interpolation makes the plasma frequency about 5% too low."]}, "run_times": {"this_property": ["r²SCAN single point with band energies, 31 runs (16 atoms, 200 k-points): from 10 s (bands at 42 k-points) to 95 s (bands at 726 k-points) on 16 vCPUs, summing to 22 min.", "BoltzTraP2, band interpolation and Boltzmann transport, 5 runs (16 atoms): from 9 s (12 bands, 42 irreducible k-points) to 23 s (13 bands, 1,386 irreducible k-points) on 4 vCPUs (Intel Xeon), summing to 67 s.", "BoltzTraP2, band interpolation and Boltzmann transport, 2 runs (16 atoms, 13 bands): 72 s (3,600 irreducible k-points) and 8.8 min (10,164 irreducible k-points) on 32 vCPUs (AMD EPYC).", "Together these used 11 vCPU-hours."]}}